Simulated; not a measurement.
{"material": "amorphous SiO₂/largely crystalline HfO₂ with an oxide layer of B, at 10.9×10¹⁴ cations/cm²", "family": "thinner and thicker dipole layers between amorphous silica and largely crystalline hafnia", "design": {"dopant": "B", "codopant": null, "share": 50, "cations": 12}, "added_cations_1e14_per_cm2": {"B": 10.88}, "method": "Learned potentials made this structure. NEP89 quenched the two films, and PET-MAD relaxed them, and then, with every mass set to 25 u, melted the middle of the stack at 5000 K, held it at 3200 K for 4.5 ps, cooled it to 1400 K in 9 ps and then to 100 K, and relaxed it. r²SCAN at 500 eV (PAW, Γ point, dipole correction) then relaxed it for up to 12 steps, towards 0.12 eV/Å. Atoms tagged 0 stayed where the potentials put them, and those tagged 2 moved as one body. The undoped stacks' and crystalline oxides' values were calculated beforehand in the DFT code, with the same PAW files. A threshold shift is the vacuum step of a blank, which is the same stack with a layer of HfO₂, less this stack's. The blank's layer has as many cations as this one. What HSE06 adds to the blank is taken from a blank with eight. No cell was tested for whether bonds still join the silica to the hafnia.", "check_against_measurements": "At this dose the method failed its check. With La, Al and Y, mean shifts from the blank were 0.37 V off, where predicting no shift gives 0.29, though the three came out in the measured order. From the stack with no layer, which wasn't the check's zero, they were 0.20 V off. The measured values were interpolated or scaled from other doses, and the other elements and quantities are unchecked at this one. No measured shift was compared for B.", "limits": "There is no silicon channel, gate metal or fixed charge, and the layer was put at the interface by hand. The potentials have no explicit long-range electrostatics. PET-MAD's energies favour large dipoles more than r²SCAN's do, so it probably exaggerates differences between layers. The slab's free faces can set its gap. The melt's height is fixed by an assumed volume for each oxide, which the added thickness mostly repeats.", "note": "This is one small glass. Its step scatters from glass to glass by 0.6 to 1.2 V, depending on the layer, so only the mean of many is a prediction. A state's shares are as the DFT code divides it among the atoms, and another division would give other shares.", "zero_of_the_shifts": "The blank only adds HfO₂ to HfO₂, which should shift nothing, yet its vacuum step lies 0.41 ± 0.05 V from that of the stack with no layer, for an unknown cause. So the zero of these shifts is unsure by about that much, and those from the blank were mostly more negative than the measured ones. This layer's mean shift is negative from the blank and positive from the stack with no layer, so the calculation doesn't show which way it moves a threshold.", "threshold_shift_of_all_cells_V": {"mean": -0.184, "standard_error": 0.105, "cells": 127, "mean_from_the_stack_with_no_layer": 0.22}, "r2SCAN": {"vacuum_step_hafnia_less_silica_eV": -1.143, "slab_gap_eV": 4.27, "highest_filled_state_shares": {"O": 0.96, "Si": 0.0, "Hf": 0.04, "B": 0.0}, "lowest_empty_state_shares": {"O": 0.41, "Si": 0.0, "Hf": 0.58, "B": 0.01}, "threshold_shift_V": -0.882, "largest_force_left_eV_per_angstrom": 0.098, "dopants": {"B": {"effective_coordination_number": 2.94, "oxygen_bond_angstrom": 1.365, "share_of_its_oxygens_on_Si": 0.35, "share_of_its_oxygens_on_Hf": 0.55}}, "Si_O_Si_bridges": 41, "oxygens_on_one_Si": 14, "O_O_bonds": 0}, "structure_from_the_learned_potentials": {"cell_angstrom": [10.5, 10.5, 30.0], "elements": "O Si Si Si O O O Si O O O O O O O Si O O Si Si O O Si O O Si O O Si O Si O Si O Si O O O Si O O O O O Si Si O O O Si O O O O Si O O Si O O O O O Si O Si O Si Si Si O O O O O Hf O Hf O O Hf Hf Hf Hf Hf O O O Hf O O O O Hf O Hf O O O O O O O O O O O O O Hf O Hf Hf O Hf Hf O O O O Hf Hf O O O Hf O O Hf O Hf Hf Hf O O O Hf O O O O Hf O O O O B O B O O O O B O B O O O B B O O B B O B B O O B O O B", "tags": "111010100110101011000100100011101000011111101111011010101000010100111010111121111111212121222221221212221222122122211111211122211122221122122121111111111111111111111111111111", "positions_angstrom": [[9.649, 5.072, 19.248], [7.362, 9.286, 10.57], [3.559, 5.936, 11.665], [6.634, 8.382, 7.622], [9.275, 1.181, 16.168], [3.826, 2.789, 8.936], [8.919, 8.889, 10.352], [9.465, 2.589, 8.389], [0.504, 2.255, 7.925], [6.892, 8.878, 15.863], [4.287, 5.39, 10.304], [0.215, 10.23, 7.883], [6.084, 6.723, 13.643], [9.564, 5.928, 6.202], [4.495, 0.542, 10.712], [0.152, 10.073, 6.247], [0.312, 5.493, 13.564], [6.268, 3.947, 14.024], [8.408, 1.641, 5.952], [4.251, 2.934, 7.397], [5.741, 6.997, 7.623], [1.022, 8.772, 10.127], [5.97, 5.375, 7.544], [7.142, 5.053, 6.48], [6.569, 5.19, 11.659], [5.689, 0.572, 6.214], [8.088, 7.968, 7.078], [10.138, 7.206, 8.512], [9.633, 2.873, 11.442], [1.983, 5.741, 11.537], [5.726, 4.618, 10.408], [8.391, 1.663, 7.587], [4.243, 2.163, 10.38], [6.766, 9.087, 9.064], [2.854, 0.858, 6.26], [1.548, 0.157, 5.588], [4.211, 0.313, 5.544], [1.242, 0.664, 10.082], [10.156, 7.906, 10.006], [8.202, 2.642, 12.152], [5.542, 3.036, 10.762], [9.483, 9.277, 15.27], [10.15, 4.37, 11.278], [4.683, 4.481, 7.097], [8.396, 8.825, 16.406], [5.487, 7.926, 12.703], [4.22, 5.041, 12.852], [9.41, 2.271, 9.958], [3.076, 2.492, 6.335], [7.483, 1.258, 12.59], [10.174, 6.868, 11.239], [6.43, 4.784, 8.98], [7.309, 0.252, 11.315], [9.149, 4.119, 7.993], [5.824, 5.215, 13.129], [2.651, 0.53, 7.87], [4.09, 7.452, 11.982], [9.586, 7.378, 6.979], [9.504, 0.503, 5.554], [8.792, 3.213, 5.554], [6.974, 1.133, 5.364], [3.087, 2.182, 11.574], [6.045, 9.573, 6.709], [3.38, 0.589, 11.958], [5.433, 1.809, 7.251], [8.686, 4.574, 6.499], [1.802, 2.84, 14.012], [9.592, 0.296, 14.787], [0.413, 5.629, 11.96], [1.196, 0.878, 8.504], [8.442, 0.561, 13.695], [10.424, 8.464, 6.082], [8.367, 2.77, 20.91], [1.87, 1.698, 18.294], [1.252, 5.033, 20.519], [0.76, 4.577, 15.258], [10.117, 1.24, 22.821], [3.091, 8.487, 20.258], [6.76, 1.394, 19.176], [7.93, 5.138, 16.738], [3.29, 5.086, 20.652], [6.46, 6.826, 20.201], [9.958, 8.639, 20.426], [6.476, 3.271, 20.4], [6.617, 5.019, 24.21], [8.285, 7.564, 20.872], [4.868, 8.971, 24.574], [5.476, 5.114, 20.648], [4.868, 7.603, 23.104], [6.115, 7.165, 18.382], [3.112, 3.768, 22.624], [6.616, 6.486, 22.815], [10.12, 3.768, 22.627], [10.116, 5.017, 24.212], [3.114, 1.239, 22.818], [8.703, 0.945, 18.595], [4.864, 3.721, 24.574], [1.369, 8.967, 24.576], [2.793, 10.364, 19.978], [10.116, 6.487, 22.819], [10.209, 2.417, 18.728], [1.368, 3.72, 24.586], [1.366, 0.91, 24.636], [8.366, 0.914, 24.635], [4.228, 7.008, 16.026], [8.363, 6.165, 24.633], [6.624, 3.766, 22.626], [4.868, 0.912, 24.628], [2.859, 6.576, 19.401], [4.867, 2.352, 23.103], [6.624, 9.016, 22.62], [0.846, 5.919, 18.589], [1.366, 7.602, 23.101], [1.365, 6.164, 24.633], [8.367, 7.604, 23.102], [5.362, 8.365, 16.983], [6.982, 4.175, 18.699], [8.09, 2.82, 17.119], [1.157, 3.854, 17.45], [1.333, 8.028, 21.07], [10.116, 10.264, 24.207], [3.063, 1.818, 20.112], [9.639, 3.32, 15.243], [4.874, 7.772, 20.956], [3.118, 6.488, 22.819], [6.619, 10.267, 24.206], [10.119, 9.016, 22.62], [3.391, 8.77, 18.008], [10.221, 3.654, 20.491], [9.511, 10.496, 20.075], [1.366, 2.355, 23.11], [8.368, 2.356, 23.108], [3.116, 10.264, 24.205], [8.372, 3.722, 24.585], [1.554, 9.548, 16.848], [1.34, 2.399, 21.003], [3.115, 5.016, 24.21], [6.62, 1.238, 22.816], [0.146, 7.718, 18.838], [4.868, 6.164, 24.636], [8.37, 8.97, 24.577], [3.031, 0.408, 17.182], [3.116, 9.016, 22.619], [4.87, 2.235, 21.026], [4.238, 2.833, 14.333], [2.25, 9.945, 11.757], [5.673, 0.656, 18.645], [10.264, 5.729, 16.575], [9.007, 2.544, 16.101], [8.572, 9.73, 17.728], [5.801, 9.879, 18.314], [3.392, 3.693, 19.412], [6.569, 8.288, 11.564], [3.013, 2.415, 14.709], [4.272, 9.992, 15.693], [1.47, 9.926, 10.651], [0.233, 2.096, 12.351], [2.782, 1.783, 15.85], [5.196, 9.183, 13.646], [4.371, 10.025, 14.326], [7.67, 4.094, 17.553], [3.645, 0.417, 13.553], [0.549, 0.79, 14.278], [3.015, 6.457, 16.114], [0.943, 2.687, 18.08], [6.087, 1.652, 13.36], [2.228, 8.467, 17.248], [5.523, 2.781, 13.911], [2.002, 7.143, 16.891], [4.472, 1.302, 18.434], [8.936, 6.049, 16.717], [8.651, 7.333, 16.86], [2.576, 5.328, 15.532], [0.836, 1.906, 13.539]]}, "structure_after_r2SCAN": {"cell_angstrom": [10.5, 10.5, 30.0], "elements": "O Si Si Si O O O Si O O O O O O O Si O O Si Si O O Si O O Si O O Si O Si O Si O Si O O O Si O O O O O Si Si O O O Si O O O O Si O O Si O O O O O Si O Si O Si Si Si O O O O O Hf O Hf O O Hf Hf Hf Hf Hf O O O Hf O O O O Hf O Hf O O O O O O O O O O O O O Hf O Hf Hf O Hf Hf O O O O Hf Hf O O O Hf O O Hf O Hf Hf Hf O O O Hf O O O O Hf O O O O B O B O O O O B O B O O O B B O O B B O B B O O B O O B", "tags": "111010100110101011000100100011101000011111101111011010101000010100111010111121111111212121222221221212221222122122211111211122211122221122122121111111111111111111111111111111", "positions_angstrom": [[9.692, 5.039, 19.082], [7.447, 9.344, 10.523], [3.636, 6.027, 11.668], [6.634, 8.382, 7.622], [9.258, 1.173, 16.054], [3.826, 2.789, 8.936], [9.004, 8.982, 10.274], [9.465, 2.589, 8.389], [0.504, 2.255, 7.925], [6.982, 8.878, 15.762], [4.298, 5.398, 10.312], [0.215, 10.23, 7.883], [6.228, 6.754, 13.619], [9.564, 5.928, 6.202], [4.564, 0.54, 10.658], [0.152, 10.073, 6.247], [0.33, 5.519, 13.517], [6.339, 3.971, 13.987], [8.408, 1.641, 5.952], [4.251, 2.934, 7.397], [5.741, 6.997, 7.623], [1.092, 8.733, 10.09], [5.97, 5.375, 7.544], [7.142, 5.053, 6.48], [6.605, 5.208, 11.632], [5.689, 0.572, 6.214], [8.088, 7.968, 7.078], [10.138, 7.206, 8.512], [9.73, 2.905, 11.421], [2.048, 5.925, 11.572], [5.735, 4.627, 10.408], [8.391, 1.663, 7.587], [4.275, 2.159, 10.363], [6.766, 9.087, 9.064], [2.854, 0.858, 6.26], [1.548, 0.157, 5.588], [4.211, 0.313, 5.544], [1.248, 0.635, 10.076], [10.192, 7.931, 9.979], [8.294, 2.706, 12.141], [5.558, 3.046, 10.764], [9.562, 9.263, 15.186], [10.323, 4.375, 11.218], [4.683, 4.481, 7.097], [8.476, 8.822, 16.326], [5.655, 7.963, 12.673], [4.287, 5.139, 12.866], [9.447, 2.283, 9.957], [3.076, 2.492, 6.335], [7.576, 1.298, 12.515], [10.162, 6.89, 11.213], [6.43, 4.784, 8.98], [7.369, 0.333, 11.215], [9.149, 4.119, 7.993], [5.9, 5.255, 13.119], [2.651, 0.53, 7.87], [4.262, 7.515, 11.926], [9.586, 7.378, 6.979], [9.504, 0.503, 5.554], [8.792, 3.213, 5.554], [6.974, 1.133, 5.364], [3.112, 2.143, 11.541], [6.045, 9.573, 6.709], [3.449, 0.554, 11.901], [5.433, 1.809, 7.251], [8.686, 4.574, 6.499], [1.872, 2.834, 13.97], [9.65, 0.28, 14.699], [0.473, 5.688, 11.923], [1.196, 0.878, 8.504], [8.546, 0.53, 13.56], [10.424, 8.464, 6.082], [8.393, 2.748, 20.756], [1.9, 1.661, 18.156], [1.263, 5.025, 20.422], [0.819, 4.562, 15.171], [10.135, 1.203, 22.673], [3.12, 8.439, 20.11], [6.792, 1.388, 19.049], [7.978, 5.156, 16.618], [3.308, 5.038, 20.541], [6.491, 6.759, 20.078], [9.982, 8.621, 20.282], [6.495, 3.236, 20.259], [6.635, 4.982, 24.062], [8.317, 7.528, 20.726], [4.887, 8.934, 24.426], [5.466, 5.062, 20.52], [4.887, 7.566, 22.956], [6.153, 7.162, 18.276], [3.131, 3.732, 22.476], [6.635, 6.45, 22.667], [10.139, 3.731, 22.479], [10.135, 4.98, 24.065], [3.133, 1.202, 22.671], [8.748, 0.945, 18.502], [4.882, 3.685, 24.427], [1.388, 8.931, 24.428], [2.815, 10.319, 19.778], [10.134, 6.45, 22.672], [10.256, 2.4, 18.581], [1.387, 3.684, 24.439], [1.384, 0.873, 24.488], [8.385, 0.877, 24.487], [4.288, 7.005, 15.863], [8.382, 6.129, 24.486], [6.642, 3.729, 22.479], [4.886, 0.875, 24.48], [2.882, 6.531, 19.273], [4.886, 2.316, 22.955], [6.643, 8.979, 22.473], [0.899, 5.905, 18.465], [1.384, 7.565, 22.953], [1.384, 6.127, 24.486], [8.386, 7.568, 22.954], [5.432, 8.343, 16.851], [7.04, 4.227, 18.606], [8.121, 2.845, 17.021], [1.216, 3.831, 17.32], [1.357, 8.013, 20.929], [10.135, 10.228, 24.059], [3.085, 1.771, 20.001], [9.694, 3.31, 15.157], [4.902, 7.722, 20.811], [3.137, 6.451, 22.671], [6.638, 10.231, 24.058], [10.137, 8.98, 22.472], [3.463, 8.707, 17.884], [10.25, 3.638, 20.35], [9.551, 10.499, 19.981], [1.384, 2.318, 22.962], [8.387, 2.32, 22.96], [3.134, 10.227, 24.058], [8.39, 3.685, 24.437], [1.636, 9.501, 16.714], [1.35, 2.362, 20.86], [3.134, 4.98, 24.063], [6.639, 1.202, 22.668], [0.205, 7.704, 18.708], [4.887, 6.128, 24.489], [8.389, 8.934, 24.429], [3.092, 0.378, 17.092], [3.134, 8.979, 22.471], [4.895, 2.198, 20.889], [4.306, 2.838, 14.186], [2.333, 9.904, 11.699], [5.713, 0.66, 18.507], [10.316, 5.743, 16.455], [9.032, 2.546, 16.004], [8.645, 9.73, 17.647], [5.847, 9.897, 18.131], [3.352, 3.649, 19.296], [6.764, 8.331, 11.572], [3.107, 2.431, 14.637], [4.352, 9.964, 15.617], [1.525, 9.893, 10.612], [0.3, 2.09, 12.324], [2.932, 1.783, 15.774], [5.35, 9.231, 13.589], [4.475, 10.021, 14.26], [7.723, 4.124, 17.452], [3.728, 0.388, 13.488], [0.624, 0.786, 14.247], [3.088, 6.422, 15.978], [0.991, 2.66, 17.939], [6.193, 1.673, 13.308], [2.308, 8.419, 17.111], [5.608, 2.802, 13.835], [2.075, 7.097, 16.759], [4.511, 1.308, 18.34], [8.992, 6.061, 16.621], [8.707, 7.339, 16.818], [2.655, 5.279, 15.422], [0.906, 1.903, 13.509]]}, "run_times": ["melt and quench of 2 cells with the learned potential PET-MAD, 64 runs (174 atoms): 2,327 to 4,877 s each on 4 vCPUs (AMD EPYC, Intel Xeon).", "r²SCAN relaxation, 128 runs (174 atoms): 106 to 581 s each on 16 vCPUs (AMD EPYC, Intel Xeon).", "HSE06 single point, 4 runs (174 atoms): 406 to 969 s each on 16 vCPUs (AMD EPYC, Intel Xeon)."]}